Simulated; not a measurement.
{"formula": "GaAlSe3", "space_group": "Cmc2_1", "property": "infrared spectrum", "method": {"name": "r²SCAN+rVV10, from the harmonic vibrations at Γ and the Born charges, with the response to a field in r²SCAN", "program": "dft", "known_error": "In our tests of r²SCAN on 200 measured infrared and Raman lines of 41 crystals, half of the frequencies were within 1.6% and nine in ten within 7%, soft ones worst, but no intensity was compared with a measurement."}, "notes": ["By symmetry, the optical modes are 5A2, seen in Raman spectra alone; and 9A1 + 4B1 + 9B2, seen in both Raman and infrared spectra.", "Only a few kinds of bond are examined in naming a mode's motion, so it may also stretch others.", "The lines are at their harmonic, transverse frequencies. Stability away from Γ wasn't calculated. Intensities are areas, averaged over directions and for a mole of the formula as it's written. A relative one has the largest as 100, and is null where symmetry forbids the line. Brackets give the direction of the field that is absorbed. Only the main shares of the kinetic energy are given.", "The remaining notes are on the crystal's structure and ground state.", "The gap in r²SCAN+rVV10 is typically 20 to 30% too narrow, by our tests."], "structure": {"cell": {"a": 3.782, "b": 19.548, "c": 6.189}, "sites": [["Ga", "4a", 0, 0.1206, 0], ["Al", "4a", 0, 0.3308, 0.0625], ["Se", "4a", 0, 0.1083, 0.3783], ["Se", "4a", 0, 0.2276, 0.7962], ["Se", "4a", 0, 0.4335, 0.3305]], "relaxed_in": "r²SCAN+rVV10", "starting_structure": "a calculated one from the Alexandria database"}, "values": {"infrared_active_lines": 22, "strongest_line_cm-1": 284, "its_intensity_km_per_mol": 565, "total_intensity_km_per_mol": 1775, "highest_polar_longitudinal_frequency_cm-1": 352, "lines": [{"frequency_cm-1": 49, "symmetry": "A2", "relative_intensity": null, "raman_active": true, "kinetic_energy": "Se 60%, Ga 32%"}, {"frequency_cm-1": 53, "symmetry": "B2 (∥ b)", "relative_intensity": 0, "raman_active": true, "kinetic_energy": "Se 68%, Ga 27%"}, {"frequency_cm-1": 63, "symmetry": "A1 (∥ c)", "relative_intensity": 0, "raman_active": true, "kinetic_energy": "Se 57%, Ga 42%"}, {"frequency_cm-1": 90, "symmetry": "B1 (∥ a)", "relative_intensity": 0, "raman_active": true, "kinetic_energy": "Se 64%, Ga 30%"}, {"frequency_cm-1": 91, "symmetry": "A2", "relative_intensity": null, "raman_active": true, "kinetic_energy": "Se 65%, Ga 20%, Al 15%"}, {"frequency_cm-1": 101, "symmetry": "B2 (∥ b)", "relative_intensity": 0, "raman_active": true, "kinetic_energy": "Se 60%, Ga 30%"}, {"frequency_cm-1": 105, "symmetry": "A1 (∥ c)", "relative_intensity": 0, "raman_active": true, "kinetic_energy": "Se 90%"}, {"frequency_cm-1": 116, "symmetry": "A1 (∥ c)", "relative_intensity": 0, "raman_active": true, "kinetic_energy": "Se 93%"}, {"frequency_cm-1": 121, "symmetry": "A2", "relative_intensity": null, "raman_active": true, "kinetic_energy": "Se 99%"}, {"frequency_cm-1": 127, "symmetry": "B1 (∥ a)", "relative_intensity": 2, "raman_active": true, "kinetic_energy": "Se 96%"}, {"frequency_cm-1": 137, "symmetry": "B2 (∥ b)", "relative_intensity": 0, "raman_active": true, "kinetic_energy": "Se 95%"}, {"frequency_cm-1": 148, "symmetry": "A1 (∥ c)", "relative_intensity": 0, "raman_active": true, "kinetic_energy": "Se 66%, Ga 22%"}, {"frequency_cm-1": 183, "symmetry": "B2 (∥ b)", "relative_intensity": 0, "raman_active": true, "kinetic_energy": "Se 89%"}, {"frequency_cm-1": 192, "symmetry": "A1 (∥ c)", "relative_intensity": 12, "raman_active": true, "kinetic_energy": "Se 86%"}, {"frequency_cm-1": 197, "symmetry": "B2 (∥ b)", "relative_intensity": 0, "raman_active": true, "kinetic_energy": "Se 93%"}, {"frequency_cm-1": 222, "symmetry": "A1 (∥ c)", "relative_intensity": 59, "raman_active": true, "kinetic_energy": "Al 45%, Se 38%, Ga 16%", "motion": "stretches Al–Se"}, {"frequency_cm-1": 230, "symmetry": "B2 (∥ b)", "relative_intensity": 0, "raman_active": true, "kinetic_energy": "Se 47%, Ga 36%, Al 17%", "motion": "stretches Ga–Se"}, {"frequency_cm-1": 239, "symmetry": "B1 (∥ a)", "relative_intensity": 29, "raman_active": true, "kinetic_energy": "Se 52%, Ga 48%", "motion": "stretches Ga–Se"}, {"frequency_cm-1": 239, "symmetry": "A2", "relative_intensity": null, "raman_active": true, "kinetic_energy": "Se 52%, Ga 48%", "motion": "stretches Ga–Se"}, {"frequency_cm-1": 253, "symmetry": "A1 (∥ c)", "relative_intensity": 35, "raman_active": true, "kinetic_energy": "Se 45%, Ga 27%, Al 27%", "motion": "stretches Ga–Se and Al–Se"}, {"frequency_cm-1": 268, "symmetry": "A2", "relative_intensity": null, "raman_active": true, "kinetic_energy": "Al 77%, Se 23%", "motion": "stretches Al–Se"}, {"frequency_cm-1": 278, "symmetry": "B2 (∥ b)", "relative_intensity": 9, "raman_active": true, "kinetic_energy": "Se 47%, Al 27%, Ga 26%", "motion": "stretches Ga–Se and Al–Se"}, {"frequency_cm-1": 284, "symmetry": "B1 (∥ a)", "relative_intensity": 100, "raman_active": true, "kinetic_energy": "Al 83%, Se 17%", "motion": "stretches Al–Se"}, {"frequency_cm-1": 292, "symmetry": "A1 (∥ c)", "relative_intensity": 13, "raman_active": true, "kinetic_energy": "Ga 56%, Se 38%", "motion": "stretches Ga–Se"}, {"frequency_cm-1": 296, "symmetry": "B2 (∥ b)", "relative_intensity": 38, "raman_active": true, "kinetic_energy": "Al 53%, Se 24%, Ga 23%", "motion": "stretches Al–Se"}, {"frequency_cm-1": 333, "symmetry": "B2 (∥ b)", "relative_intensity": 5, "raman_active": true, "kinetic_energy": "Al 73%, Ga 21%", "motion": "stretches Al–Se"}, {"frequency_cm-1": 339, "symmetry": "A1 (∥ c)", "relative_intensity": 12, "raman_active": true, "kinetic_energy": "Al 76%", "motion": "stretches Al–Se"}]}, "ground_state": {"method": "r²SCAN+rVV10", "program": "dft", "energy_above_hull_meV_per_atom": 15, "magnetic_order": "none"}, "notes_on_the_results": {"notes": ["The Born charges, as means over directions and each element's atoms, are 2.41 for Ga, 3.11 for Al and −1.84 for Se. A line's dipole needn't follow from the mean Born charges, since their principal values run from 1.50 to 3.03 for Ga, from 2.20 to 3.61 for Al and from −2.63 to −0.87 for Se."]}, "run_times": {"this_property": ["r²SCAN+rVV10 finite-difference Γ-point phonons with their ground state (10 atoms, 60 k-points): 1.8 min on 16 vCPUs (Intel Xeon).", "r²SCAN DFPT permittivity and Born charges with their ground state (10 atoms, 60 k-points, further k-points of its own for the field's response): 19 s on 16 vCPUs (AMD EPYC).", "Together these used 34 vCPU-minutes."]}}